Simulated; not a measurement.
{"formula": "Sr2SnO2S2", "space_group": "C2/m", "property": "spin–orbit splittings at the band edges", "method": {"name": "r²SCAN with spin–orbit coupling", "program": "dft", "known_error": "In our tests on 11 semiconductors with no atom heavier than tellurium, r²SCAN's split-off energies were typically 5% under the measured ones (in Carrier and Wei, arXiv:cond-mat/0403409), while its gaps are usually too narrow, and its spin splittings have had only one test against measurement (Sakano et al., arXiv:1205.3005)."}, "notes": ["The bands, and so the gap, were made self-consistent with spin–orbit coupling, with no atom moved.", "The crystal has an inversion, which with time reversal keeps every level twofold, so no band's spins are split.", "Coordinates of k are in the reciprocal axes of the conventional cell.", "The remaining notes are on the crystal's structure and ground state.", "The gap in r²SCAN is typically 20 to 30% too narrow, by our tests."], "values": {"r²SCAN_gap_without_the_coupling_eV": 2.91, "r²SCAN_gap_with_the_coupling_eV": 2.92, "valence_top_at": "near k = (0.02, 0.44, 0)", "conduction_bottom_at": "Γ", "valence_spin_splitting_meV": 0, "valence_spin_splitting_coefficient_α_eV_Å": 0, "conduction_spin_splitting_meV": 0, "conduction_spin_splitting_coefficient_α_eV_Å": 0}, "structure": {"cell": {"a": 12.135, "b": 3.831, "c": 7.023, "beta": 121.19}, "sites": [["Sr", "4i", 0.1881, 0, 0.7279], ["Sn", "2a", 0, 0, 0], ["O", "4i", 0.1811, 0, 0.075], ["S", "4i", 0.4455, 0, 0.7004]], "relaxed_in": "r²SCAN", "starting_structure": "a calculated one from the Alexandria database"}, "ground_state": {"method": "r²SCAN", "program": "dft", "energy_above_hull_meV_per_atom": 65, "magnetic_order": "none"}, "notes_on_the_results": {"notes": ["Without the coupling, neither edge is a threefold level that lies clear of the other bands, so no split-off energy is given."]}, "run_times": {"this_property": ["r²SCAN+SOC single point with band energies (7 atoms, 72 k-points, with a search for the band edges over many further k-points): 5 s on 16 vCPUs (AMD EPYC)."]}}